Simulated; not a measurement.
{"step": "TiF2* + H* → TiF* + HF*", "face": "C54-TiSi₂(111)", "about": "Part of a network of reactions for the thermal atomic layer deposition of TiSi2 on itself. The slab was cut from the crystal at rev-vdW-DF2's lattice (a = 4.805, b = 8.267, c = 8.541 Å), and is 6.9 Å thick, with its lowest 42% of atoms held and Si outermost. In rev-vdW-DF2 it had the lowest surface energy of 26 endings of 9 low-index faces that aren't polar, each in its smallest cell, at chemical potentials midway between those of the film's equilibria with its two neighbouring solids. In rev-vdW-DF2's tests of this slab with Cl, CO and an adatom, a finer k-mesh than the energies' moved an energy of adsorption by up to 0.01 eV (1.1%), a wider cell (where the site was the same) by 0.006 eV (0.5%), and more held layers by 0.04 eV (3.5%), where the percentages are of those energies' mean size. The film is taken to be this form of the crystal, though it may grow in another, or be amorphous.", "method": "Plane-wave PAW DFT in our DFT code. rev-vdW-DF2 made the structures and vibrations, from starts that learned potentials proposed, and r²SCAN+rVV10, optB88-vdW and RPBE are single points on those structures. optB88-vdW is close kin to rev-vdW-DF2, so their agreement shows little, and RPBE has no dispersion, so it binds large fragments too weakly. A star marks what is adsorbed. Each fragment is alone in its cell on a clean face, where a film that grows is crowded and rough. Energies are electronic, with no zero-point energy unless they say so. The slab is Ti24Si48, with its lowest 30 atoms held, in a cell of 1.36 nm² by 22.5 Å, with a dipole correction. Its k-mesh is 2×2 shifted for structures and 3×3 for energies, which are extrapolated from a Gaussian smearing of 0.2 eV. Each energy had a search for lower electronic states. rev-vdW-DF2's also tested for a magnet, and the other methods have spin only where it found one. Wavenumbers are with the slab held still, so by the reduced mass the stretch of a bond to one of its atoms is too low, by up to about half where that atom is much the lighter. Reactants and products are each at their lowest found, and apart, from runs that aren't among those timed here. Atoms count as bonded within 1.22 times the sum of their covalent radii plus 0.1 Å, and hollows of different stacking aren't told apart.", "search": "The learned potential PET-MAD began 18 scans and 40 guesses with the bonds half made, and refined the lowest, which it also tried at 24 other places. Another learned potential climbed from 32 copies of the lowest tops. DFT tried 2 of the lowest paths, and a lower one may exist. Moves between sites and conformers are taken to be faster than the step. One calculator jumped between all these structures, which is the likely cause of any warning on its trajectory's energy.", "known_errors": ["Against 15 barriers of small molecules on Ru, Rh, Ir and NiAl, derived from measurements (three are those of functionals that match molecular beams, one of them RPBE), the mean absolute error was 0.41 eV (46% of the mean size) in rev-vdW-DF2, 0.50 (55%) in r²SCAN+rVV10, 0.35 (39%) in optB88-vdW and 0.16 (18%) in RPBE. On average rev-vdW-DF2 put the 7 from the gas 0.56 eV (77%) too low, the 5 splittings on the surface 0.29 eV (31%) too low and the 3 recombinations 0.28 eV (22%) too high. In rev-vdW-DF2, 29 differences between them of over 0.2 eV (0.87 on average) were 58% off, and 86% had the right sign. So rev-vdW-DF2 missed our pass mark (0.2 eV and 25%, with differences under 50% off and 85% right in sign). RPBE met it. Trends between faces are barely tested. No measured case had a halogen, a precursor or a large ligand, or was on Mo or a silicide.", "In all 26 whole reactions that were checked against tabulated enthalpies (of metal halides, carbonyls and RuO₄), all four methods put the way from the gaseous precursor to the film too far uphill, by a mean 1.6 to 1.9 eV a molecule (47% to 57% of the mean size). Their spread doesn't show this error, and how it's shared among the steps is unknown.", "A random 162 steps were searched again on PET-MAD alone, about three times as hard and from another seed. In rev-vdW-DF2 its top was over 0.1 eV lower (about 14% of a typical barrier) in 24, and that much higher in 11. Only 10 of the lower ones were converged saddles that lead to the products, and those were at most 0.5 eV lower.", "As a test of the program alone, VASP made r²SCAN+rVV10 single points on the same structures for 1099 steps of smaller fragments without spin. Its barriers differed from our DFT code's by a mean 0.004 eV (0.6% of their mean size), and by at most 0.03."], "outcome": "The top is a saddle that was converged on DFT's forces, with a negative curvature along its mode. DFT relaxations from its two sides gave the structures before and after it. Those could stop at 0.05 eV/Å, so either may be a shelf and no true minimum. It's the highest point of a path of several stages, not all of which DFT followed.", "top_above_the_reactants_eV": {"rev-vdW-DF2": 1.34, "r²SCAN+rVV10": 1.41, "optB88-vdW": 1.4, "RPBE": 1.36, "range": "0.07 eV, 5% of their mean size (0.07 eV without RPBE)"}, "reaction_energy_eV": {"rev-vdW-DF2": 1.21, "r²SCAN+rVV10": 1.33, "optB88-vdW": 1.27, "RPBE": 1.04, "range": "0.29 eV, 24% of their mean size (0.12 eV without RPBE)", "signs": "agree"}, "rates": {"about": "By transition-state theory, at kT/h over the highest in free energy of the top and the two sides, with no tunnelling, diffusion or count of equivalent paths. Where two fragments meet, a constant is per site, and is to be multiplied by both coverages. The adsorbate's atoms vibrate harmonically on a rigid slab, with imaginary modes and those under 50 cm⁻¹ raised to that, which understates the entropy of what is loosely bound.", "°C": [200, 300, 400], "forward": {"rev-vdW-DF2_zero_point_change_to_the_top_eV": -0.08, "rev-vdW-DF2_prefactor_over_the_top_at_300_°C_per_s": "5.4e+12", "log10_rate_constant_per_s": {"rev-vdW-DF2": [-0.7, 1.7, 3.4], "r²SCAN+rVV10": [-1.5, 1.0, 2.8], "optB88-vdW": [-1.4, 1.1, 2.9], "RPBE": [-0.9, 1.5, 3.2], "range": [0.8, 0.7, 0.6], "range_without_RPBE": [0.8, 0.7, 0.6]}}, "backward": {"rev-vdW-DF2_zero_point_change_to_the_top_eV": -0.13, "rev-vdW-DF2_prefactor_over_the_top_at_300_°C_per_s": "3.1e+11", "log10_rate_constant_per_s": {"rev-vdW-DF2": [11.5, 11.5, 11.5], "r²SCAN+rVV10": [12.0, 11.9, 11.8], "optB88-vdW": [11.4, 11.4, 11.4], "RPBE": [9.5, 9.8, 10.1], "range": [2.5, 2.1, 1.7], "range_without_RPBE": [0.6, 0.5, 0.4]}}}, "in_rev-vdW-DF2": {"apart": {"TiF2*": "Ti to 4 Si and 1 Ti", "H*": "H to 1 Si and 1 Ti", "TiF*": "Ti to 4 Si and 2 Ti", "HF*": "no bond to the slab"}, "along_the_path": {"before": {"eV_against_the_top_on_the_structures_mesh": -1.15, "parting_Ti1–F2_Å": 1.79, "forming_F2–H4_Å": 2.41, "bonded": "Ti to 4 Si and 1 Ti; H to 1 Si and 1 Ti"}, "top": {"eV_against_the_top_on_the_structures_mesh": 0.0, "parting_Ti1–F2_Å": 2.06, "forming_F2–H4_Å": 1.19, "bonded": "Ti to 4 Si and 1 Ti"}, "after": {"eV_against_the_top_on_the_structures_mesh": -0.17, "parting_Ti1–F2_Å": 2.32, "forming_F2–H4_Å": 0.97, "bonded": "Ti to 4 Si and 1 Ti"}}, "at_the_top": {"bonds_to_the_slab_Å": {"Ti1–Si(s)": [2.62, 2.72, 2.76, 2.95], "Ti1–Ti(s)": [2.83]}, "own_bonds_Å": {"Ti1–F2": 2.06, "Ti1–F3": 1.79, "F2–H4": 1.19}, "bader_charge_e": 0.49, "bader_charges_e": {"Ti1": 1.56, "F2": -0.69, "F3": -0.63, "H4": 0.25}, "work_function_eV": {"clean": 4.68, "with_it": 5.1}, "d_band_centre_of_the_bonded_atoms_when_clean_eV": 1.04, "largest_move_of_a_slab_atom_Å": 0.13, "wavenumbers_cm-1": "1010i 71 74 106 121 175 191 218 484 663 680 956", "structure_Å": "Ti1 0.00 0.00 0.93; F2 -1.43 -0.94 2.07; F3 0.94 0.54 2.35; H4 -1.82 -1.37 1.03; Ti(s) -0.07 -0.02 -1.89; Si(s) 1.69 1.57 -0.59; Si(s) -1.18 -2.24 -0.58; Si(s) -1.93 1.53 0.03; Si(s) 1.14 -2.30 0.03"}}, "run_times": ["a search for a fragment's poses with the learned potential PET-MAD (75 atoms): 373 s on 16 vCPUs (AMD EPYC).", "a search for a step's saddles with the learned potential PET-MAD (76 atoms): 1,244 s on 16 vCPUs (AMD EPYC).", "rev-vdW-DF2 search for a saddle and its ends in our DFT code, with the learned potential PET-MAD choosing the steps, 2 runs (76 atoms): 341 to 583 s each on 16 vCPUs (AMD EPYC).", "rev-vdW-DF2 relaxation of a slab in our DFT code (72 atoms): 25 s on 16 vCPUs (AMD EPYC).", "rev-vdW-DF2 single point on a slab in our DFT code, with a search for lower electronic states, 3 runs (72 to 76 atoms): 15 to 241 s each on 16 vCPUs (AMD EPYC).", "r²SCAN+rVV10 single point on a slab in our DFT code, with a search for lower electronic states, 2 runs (72 to 76 atoms): 68 to 148 s each on 16 vCPUs (AMD EPYC).", "optB88-vdW single point on a slab in our DFT code, with a search for lower electronic states, 2 runs (72 to 76 atoms): 23 to 54 s each on 16 vCPUs (AMD EPYC).", "RPBE single point on a slab in our DFT code, with a search for lower electronic states, 2 runs (72 to 76 atoms): 31 s each on 16 vCPUs (AMD EPYC).", "searches for saddles and their ends with a learned potential, and not DFT (76 atoms): 22 s on one shared H100.", "rev-vdW-DF2 force constants of an adsorbate by finite differences in our DFT code (76 atoms): 300 s on 16 vCPUs (AMD EPYC)."]}